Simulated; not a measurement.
{"formula": "Mg16AgAl12", "space_group": "Cm", "property": "relaxed structure and formation energy", "method": {"name": "r²SCAN", "program": "dft", "known_error": "On alloys and other crystals with few anions or none in our tests, it missed measured formation enthalpies by 0.05 eV per atom and volumes by 1.5% on average. Its competing phases and elements may have used any of our builds. Put on one zero, their energies agreed within 0.13 meV per atom in nine of ten, but about one magnetic run in fifty ended in another state."}, "notes": ["A learned potential took the relaxation's first steps, and DFT finished it. No distortion of lower symmetry was looked for, except any that an order of spins or orbitals brings, so the crystal may be unstable against one.", "The hull is built from a list of measured and predicted phases of these elements, in the same method. Most of those were relaxed by a learned potential and then loosely by DFT, which in a few left the potential's cell as it was.", "In our tests the cohesive energies of 22 transition metals missed by 0.4 eV per atom on average, and a compound carries its elements' errors in proportion.", "The states at the Fermi level are averaged over about 0.1 eV.", "A label such as Mg1 counts that element's sites, in the structure's order.", "The formation energy is relative to hcp Mg, fcc Ag and fcc Al.", "The relaxed crystal is itself among the listed phases, one from the Materials Project."], "caution": "Some of these results are doubtful; see the notes after them.", "structure": {"cell": {"a": 10.42, "b": 14.639, "c": 9.032, "beta": 124.85}, "sites": [["Mg", "2a", 0, 0, 0], ["Mg", "2a", 0.0057, 0, 0.3482], ["Mg", "2a", 0.3134, 0, 0.0517], ["Mg", "2a", 0.3657, 0, 0.6834], ["Mg", "4b", 0.0172, 0.3074, 0.6585], ["Mg", "4b", 0.0445, 0.3651, 0.3515], ["Mg", "4b", 0.2011, 0.2001, 0.0264], ["Mg", "4b", 0.3287, 0.3249, 0.3485], ["Mg", "4b", 0.3462, 0.3414, 0.7433], ["Mg", "4b", 0.4455, 0.1562, 0.9458], ["Ag", "2a", 0.65, 0, 0.6723], ["Al", "2a", 0.6377, 0, 0.1678], ["Al", "2a", 0.8184, 0, 0.5287], ["Al", "4b", 0.0963, 0.0932, 0.7086], ["Al", "4b", 0.1844, 0.1851, 0.5266], ["Al", "4b", 0.2284, 0.407, 0.9811], ["Al", "4b", 0.2715, 0.0911, 0.3366], ["Al", "4b", 0.4976, 0.3143, 0.158]], "relaxed_in": "r²SCAN", "before_relaxation": {"source": "a calculated one from the Materials Project", "space_group": "Cm", "cell": {"a": 10.508, "b": 14.767, "c": 9.085, "beta": 125.1}, "sites": [["Mg", "2a", 0, 0, 0], ["Mg", "2a", 0.0054, 0, 0.3471], ["Mg", "2a", 0.3123, 0, 0.0509], ["Mg", "2a", 0.3639, 0, 0.6827], ["Mg", "4b", 0.0159, 0.3061, 0.6569], ["Mg", "4b", 0.0438, 0.3653, 0.3491], ["Mg", "4b", 0.2002, 0.2004, 0.0256], ["Mg", "4b", 0.3278, 0.3252, 0.3466], ["Mg", "4b", 0.3453, 0.342, 0.7426], ["Mg", "4b", 0.4432, 0.1563, 0.9432], ["Ag", "2a", 0.644, 0, 0.6652], ["Al", "2a", 0.6369, 0, 0.1645], ["Al", "2a", 0.8185, 0, 0.5262], ["Al", "4b", 0.0947, 0.0929, 0.7072], ["Al", "4b", 0.183, 0.1847, 0.5251], ["Al", "4b", 0.2277, 0.4073, 0.98], ["Al", "4b", 0.2708, 0.0913, 0.3362], ["Al", "4b", 0.4972, 0.3145, 0.1576]]}}, "values": {"formation_energy_eV_per_atom": -0.028, "energy_above_hull_meV_per_atom": 6, "cohesive_energy_eV_per_atom": 2.56, "band_gap_eV": 0.0, "states_at_fermi_level_per_eV_per_atom": 0.3, "unenhanced_sommerfeld_coefficient_mJ_per_K2_per_mol_of_atoms": 0.7, "density_g_per_cm3": 2.41, "volume_Å3_per_atom": 19.49, "magnetic_order": "none", "dimensions_of_bonding": 3, "is_polar": true, "nearest_neighbours_Å": {"Al–Al": 2.66, "Ag–Al": 2.71, "Mg–Al": 2.84, "Mg–Mg": 3.01}, "neighbours": {"Mg1": "6 Mg (4 at 3.01 to 3.11 and 2 at 3.53 Å), 6 Al (2 at 3.03, 2 at 3.06 and 2 at 3.08 Å) and 1 Ag at 3.12 Å", "Mg2": "4 Mg (1 at 3.11, 2 at 3.16 and 1 at 3.20 Å) and 12 Al at 3.13 to 3.20 Å", "Mg3": "5 Al (1 at 2.91, 2 at 2.93 and 2 at 3.14 Å) and 7 Mg (1 at 3.02, 4 at 3.09 and 2 at 3.11 Å)", "Mg4": "8 Al at 3.01 to 3.43 Å, 1 Ag at 3.02 Å and 5 Mg (2 at 3.05, 1 at 3.20 and 2 at 3.30 Å)", "Mg5 and Mg9": "5 Al at 2.85 to 3.21 Å, 7 Mg at 3.01 to 3.47 Å and 1 Ag at 2.91 to 3.11 Å", "Mg6": "5 Al at 2.84 to 3.07 Å, 7 Mg at 3.03 to 3.57 Å and 1 Ag at 3.14 Å", "Mg7 and Mg10": "5 Al at 2.85 to 3.18 Å and 8 Mg at 3.02 to 3.56 Å", "Mg8": "7 Mg at 3.02 to 3.57 Å and 9 Al at 3.07 to 3.50 Å", "Ag": "3 Al (1 at 2.71 and 2 at 2.77 Å) and 8 Mg at 2.91 to 3.14 Å", "Al1, Al3 and Al6": "3 Al at 2.66 to 2.74 Å and 8 Mg at 2.84 to 3.47 Å", "Al2": "3 Al (1 at 2.67 and 2 at 2.74 Å), 1 Ag at 2.71 Å and 7 Mg at 2.93 to 3.18 Å", "Al4 and Al7": "3 Al at 2.66 to 2.73 Å and 9 Mg at 2.85 to 3.50 Å [distorted icosahedron]", "Al5": "3 Al (1 at 2.67 and 2 at 2.72 Å), 1 Ag at 2.77 Å and 8 Mg at 2.85 to 3.43 Å [distorted icosahedron]"}, "lowest_mixture_of_other_formulas": [{"formula": "Mg3Al2", "space_group": "P4_132", "share_of_atoms": 0.754, "formation_energy_eV_per_atom": -0.018, "structure_is_from": "OQMD"}, {"formula": "MgAl2", "space_group": "P6_3/mmc", "share_of_atoms": 0.142, "formation_energy_eV_per_atom": -0.012, "structure_is_from": "the Materials Project"}, {"formula": "Mg3Ag2Al", "space_group": "Fd-3m", "share_of_atoms": 0.103, "formation_energy_eV_per_atom": -0.174, "structure_is_by_analogy": true}], "energy_above_that_mixture_meV_per_atom": 6}, "notes_on_the_results": {"notes": ["Learned potentials relaxed some other structures of this formula and put them higher, and DFT didn't calculate them, so one may still be lower. The nearest is in space group R3m, and is estimated to lie about 15 meV per atom higher.", "No moments survive from a start with parallel spins."]}, "run_times": {"relaxation_and_ground_state": ["The learned potential PET-MAD, first guess at the structure, which DFT may not use (29 atoms): 25 s on 4 vCPUs (AMD EPYC).", "r²SCAN single point, 4 runs (29 atoms): from 11 s (3×3×3 k-mesh, spin-polarised) to 52 s (60 k-points, spin-polarised, light settings) on 16 vCPUs, summing to 2.2 min.", "r²SCAN relaxation, 2 runs (29 atoms, 4 steps): 36 s (72 k-points) and 80 s (180 k-points) on 16 vCPUs (Intel Xeon).", "r²SCAN single point with band energies (29 atoms, 90 k-points, bands at 156 k-points): 1.9 min on 16 vCPUs (Intel Xeon).", "Together these used 98 vCPU-minutes."]}}